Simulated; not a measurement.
{"formula": "CuHg2AlS4", "space_group": "I-4", "property": "relaxed structure and formation energy", "method": {"name": "r²SCAN", "program": "dft", "known_error": "On compounds other than oxides and halides in our tests, it missed measured formation enthalpies by 0.06 eV per atom and volumes by 1.6% on average. Its competing phases and elements may have used any of our builds. Put on one zero, their energies agreed within 0.13 meV per atom in nine of ten, but about one magnetic run in fifty ended in another state."}, "notes": ["A learned potential took the relaxation's first steps, and DFT finished it. No distortion of lower symmetry was looked for, except any that an order of spins or orbitals brings, so the crystal may be unstable against one.", "The values with spin–orbit coupling rest on a further run, with no atom moved. All the others leave it out.", "The hull is built from a list of measured and predicted phases of these elements, in the same method. Most of those were relaxed by a learned potential and then loosely by DFT, which in a few left the potential's cell as it was.", "In our tests the cohesive energies of 22 transition metals missed by 0.4 eV per atom on average, and a compound carries its elements' errors in proportion.", "A label such as Hg1 counts that element's sites, in the structure's order.", "Our list of phases has no other structure of this formula, so none was compared.", "r²SCAN puts Cu's and Ag's filled d levels too high, so such a compound's gap is typically 0.6 to 1.1 eV too narrow, and can close."], "caution": "Some of these results are doubtful; see the notes after them.", "structure": {"cell": {"a": 5.648, "c": 10.938}, "sites": [["Cu", "2a", 0, 0, 0], ["Hg", "2b", 0, 0, 0.5], ["Hg", "2c", 0, 0.5, 0.25], ["Al", "2d", 0, 0.5, 0.75], ["S", "8g", 0.2057, 0.2531, 0.8745]], "relaxed_in": "r²SCAN", "before_relaxation": {"source": "a calculated one from the Alexandria database", "space_group": "I-4", "cell": {"a": 5.703, "c": 11.062}, "sites": [["Cu", "2a", 0, 0, 0], ["Hg", "2b", 0, 0, 0.5], ["Hg", "2c", 0, 0.5, 0.25], ["Al", "2d", 0, 0.5, 0.75], ["S", "8g", 0.2043, 0.2531, 0.8746]]}}, "values": {"formation_energy_eV_per_atom": -0.59, "energy_above_hull_meV_per_atom": 16, "cohesive_energy_eV_per_atom": 3.12, "band_gap_eV": 0.5, "gap_is_direct": true, "least_direct_gap_eV": 0.5, "density_g_per_cm3": 5.9, "volume_Å3_per_atom": 21.81, "magnetic_order": "none", "formation_energy_with_spin_orbit_eV_per_atom": -0.596, "band_gap_with_spin_orbit_eV": 0.47, "least_direct_gap_with_spin_orbit_eV": 0.47, "dimensions_of_bonding": 3, "is_polar": false, "nearest_neighbours_Å": {"Al–S": 2.27, "Cu–S": 2.3, "Hg–S": 2.57}, "neighbours": {"Cu": "4 S at 2.30 Å [CuS₄ tetrahedron]", "Hg1": "4 S at 2.57 Å [HgS₄ tetrahedron, angles 107 to 115°]", "Hg2": "4 S at 2.58 Å [HgS₄ tetrahedron, angles 106 to 116°]", "Al": "4 S at 2.27 Å [AlS₄ tetrahedron]", "S": "1 Al at 2.27 Å, 1 Cu at 2.30 Å and 2 Hg at 2.57 and 2.58 Å"}, "shortest_distances_of_other_pairs_Å": {"Cu–Hg": 3.93, "Cu–Al": 3.93, "Hg–Hg": 3.93, "Hg–Al": 3.93}, "lowest_mixture_of_other_formulas": [{"formula": "HgS", "space_group": "P3_221", "share_of_atoms": 0.5, "formation_energy_eV_per_atom": -0.24, "structure_is_from": "the Materials Project"}, {"formula": "CuAlS2", "space_group": "I-42d", "share_of_atoms": 0.5, "formation_energy_eV_per_atom": -0.971, "structure_is_from": "the Materials Project"}], "energy_above_that_mixture_meV_per_atom": 16}, "notes_on_the_results": {"notes": ["With a gap as narrow as this crystal's, r²SCAN can put the wrong valley lowest, as it does in Ge.", "Through its 4 S, Cu shares corners with 8 Hg and 4 Al. Through its 4 S, each Hg shares corners with 4 Cu, 4 Hg (Hg–S–Hg 100°) and 4 Al. Through its 4 S, Al shares corners with 4 Cu and 8 Hg.", "The formation energy is relative to fcc Cu, solid Hg, fcc Al and orthorhombic S₈.", "No moments survive from a start with parallel spins.", "The band gap is direct, at Γ."]}, "run_times": {"relaxation_and_ground_state": ["The learned potential PET-MAD, first guess at the structure, which DFT may not use (8 atoms): 11 s on 4 vCPUs (Intel Xeon).", "r²SCAN single point, 3 runs (8 atoms): from 9 s (245 k-points) to 14 s (75 k-points) on 4 vCPUs, summing to 33 s.", "r²SCAN single point (8 atoms, 256 k-points): 3 s on one H100 GPU.", "r²SCAN relaxation (8 atoms, 5×5×5 k-mesh, 4 steps): 11 s on 4 vCPUs (Intel Xeon 6975P-C).", "r²SCAN single point with band energies (8 atoms, 128 k-points, bands at 126 k-points): 8 s on 16 vCPUs (AMD EPYC).", "r²SCAN single point with band energies (8 atoms, 128 k-points, bands at 3 k-points): 13 s on 4 vCPUs (Intel Xeon Platinum 8488C).", "r²SCAN+SOC single point with band energies (8 atoms, 75 k-points, bands at 9 k-points): 21 s on 4 vCPUs (Intel Xeon 6975P-C).", "Together these used 8.1 vCPU-minutes and 3 s of an H100."]}}